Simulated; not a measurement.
{"formula": "C12H7Br3O", "space_group": "P-1", "property": "Bader charges", "method": {"name": "r²SCAN+rVV10, with Bader's analysis of the density", "program": "our DFT code", "known_error": "In our tests on over 100 crystals, our DFT code's and VASP's mean charges of an element differed by 0.01 e in the median, and by about 0.3 e at most, in perchlorates, where our DFT code's match a calculation with all the electrons."}, "notes": ["Sites are numbered by element in the order of the structure's list, and are given only where an element's atoms differ by 0.05 e or more.", "A Bader charge is not an oxidation state: in a salt it's usually smaller, and in an alloy it also counts how the atoms share the space.", "Our own script averages the atoms' charges, and gives any maximum of the density on a bond between two like atoms of a non-metal or metalloid to those atoms.", "The remaining notes are on the crystal's structure and ground state.", "In a crystal of molecules, the gap in r²SCAN+rVV10 was typically 35 to 45% narrower than by G₀W₀ in our tests."], "structure": {"cell": {"a": 5.962, "b": 9.826, "c": 11.244, "alpha": 109.13, "beta": 100.95, "gamma": 99.01}, "sites": [["C", "2i", 0.0123, 0.2838, 0.0626], ["C", "2i", 0.0388, 0.8761, 0.5921], ["C", "2i", 0.059, 0.1985, 0.9487], ["C", "2i", 0.0336, 0.2773, 0.4573], ["C", "2i", 0.0618, 0.8103, 0.1738], ["C", "2i", 0.0877, 0.0416, 0.3321], ["C", "2i", 0.1604, 0.6384, 0.9482], ["C", "2i", 0.231, 0.348, 0.4325], ["C", "2i", 0.2344, 0.7302, 0.1795], ["C", "2i", 0.2847, 0.6433, 0.0676], ["C", "2i", 0.2875, 0.1095, 0.308], ["C", "2i", 0.3583, 0.2636, 0.3589], ["H", "2i", 0.0651, 0.6583, 0.4839], ["H", "2i", 0.1059, 0.2873, 0.1564], ["H", "2i", 0.192, 0.9329, 0.5738], ["H", "2i", 0.285, 0.4679, 0.4698], ["H", "2i", 0.3857, 0.044, 0.2497], ["H", "2i", 0.4211, 0.5836, 0.0751], ["H", "2i", 0.5129, 0.3165, 0.3389], ["O", "2i", 0.006, 0.8891, 0.2841], ["Br", "2i", 0.2356, 0.5243, 0.7955], ["Br", "2i", 0.2868, 0.0861, 0.9582], ["Br", "2i", 0.4087, 0.7443, 0.3435]], "relaxed_in": "r²SCAN+rVV10", "starting_structure": "a measured one from the Crystallography Open Database"}, "values": {"mean_charges_e": {"C": 0.07, "H": 0.08, "O": -1.19, "Br": -0.05}, "charges_of_unlike_sites_e": {"C1": 0.07, "C2": 0.0, "C3": -0.08, "C4": -0.03, "C5": 0.63, "C6": 0.43, "C7": -0.09, "C8": -0.05, "C9": -0.07, "C10": 0.07, "C11": -0.02, "C12": -0.05, "H1": 0.06, "H2": 0.12, "H3": 0.08, "H4": 0.04, "H5": 0.07, "H6": 0.1, "H7": 0.06}, "mean_basin_volumes_Å3": {"C": 10.6, "H": 6.7, "O": 14.0, "Br": 35.7}}, "ground_state": {"method": "r²SCAN+rVV10", "program": "our DFT code", "energy_above_hull_meV_per_atom": 254, "magnetic_order": "none"}, "notes_on_the_results": {"notes": ["The remaining notes are on the crystal's structure and ground state.", "Its volume ends 7% smaller than in the measured structure from which it began. The calculation leaves out thermal and zero-point expansion."]}, "run_times": {"this_property": ["Our DFT code, r²SCAN+rVV10 single point with Bader charges (46 atoms, 72 k-points): 32 s on 16 vCPUs (AMD EPYC)."]}}